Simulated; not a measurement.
{"formula": "AgBiCr2O8", "space_group": "I-4", "property": "point defect", "of": {"defect": "Bi vacancy"}, "method": {"name": "HSE06 supercell at one k-point, with the atoms held where r²SCAN left them after a search in PBEsol, and corrected for its size", "program": "VASP 6.6.1, with our DFT code for the band gap and the permittivities, and pydefect 0.10.1 for the correction"}, "notes": ["Charges from +1 to −3 were calculated, in a supercell of 60 atoms whose images lie 9.9 Å apart. There, at one mean-value k-point, away from Γ, VASP relaxed 29 defect structures with PBEsol, and then, with r²SCAN, the best at each charge that the defect held. A relaxation stops, often at its first step in the second functional, once it is predicted to gain under 4 meV more in the first or 8 meV in the second, and that gain is counted. One that runs out of steps may have up to 50 meV left. The size correction (after Kumagai and Oba) uses a static permittivity taken as 139 to over 200 by axis. In our DFT code's perturbation theory with r²SCAN a polar vibration is imaginary, at 24i cm⁻¹, so the crystal has no static permittivity of its own, and that vibration is taken as real and very soft.", "Only the nearest neighbours are listed, so longer bonds may be left out.", "In such a compound of Bi and Cr, HSE06's gap may be too wide as well as too narrow, and the levels' depths err with it.", "The remaining notes are on the crystal's structure and ground state.", "The gap in r²SCAN is typically 20 to 30% too narrow, by our tests.", "With spin–orbit coupling a gap in r²SCAN is usually too narrow, so it needn't be nearer the real one than the gap without."], "caution": "Some of these results are doubtful; see the notes after them.", "values": {"host_band_gap_eV": 2.54, "stable_charges": null, "transition_levels": [{"charges": "+1/-3", "above_valence_band_eV": null, "below_conduction_band_eV": null}]}, "structure": {"cell": {"a": 5.069, "c": 11.626}, "sites": [["Ag", "2a", 0, 0, 0], ["Bi", "2c", 0, 0.5, 0.25], ["Cr", "2b", 0, 0, 0.5], ["Cr", "2d", 0, 0.5, 0.75], ["O", "8g", 0.1232, 0.2398, 0.4201], ["O", "8g", 0.1295, 0.7435, 0.8259]], "relaxed_in": "r²SCAN", "starting_structure": "a measured one from the Crystallography Open Database"}, "ground_state": {"method": "r²SCAN", "program": "our DFT code", "energy_above_hull_meV_per_atom": 0, "magnetic_order": "none"}, "notes_on_the_results": {"notes": ["By its imaginary polar vibration the perfect crystal would distort at 0 K, and these numbers are for the undistorted form.", "VASP then ran HSE06 on five of the defect's structures and on the perfect cell, with the atoms held. Those are the states that were stable in r²SCAN or might become so, and the hybrid hasn't tested any other charge. The valence-band top is the perfect cell's highest level, moved by r²SCAN's step from its k-point to the true top, and the gap of 2.5 eV is HSE06's by our DFT code. These values leave out spin–orbit coupling, which narrows the ground state's gap by 0.21 eV.", "As the Fermi level rises through the gap, the defect's charge seems to go from +1 to −3. (+1/−3) isn't settled: at a charge of 0, its hole might trap itself in so polar a crystal, and no distortion that would trap it was calculated. The charge of +1 may not be stable at all, since the state at a charge of 0 may lie lower.", "Counting from the valence-band top, the study from r²SCAN's energies, in the same gap, has (+1/−3) unsettled at 0.65 eV.", "At a charge of −3, its 8 nearest O (at first 2.45 Å away) move about 0.15 Å outwards. At a charge of +1, one O atom nearby moves 1.0 Å, and then has 1 O at 1.43 Å, while 2 other O atoms move 0.5 to 1.0 Å, and 4 atoms have between them formed 2 O–O bonds of 1.43 Å.", "At a charge of −1, HSE06 leaves a force of 1.2 eV/Å, net of any in the perfect cell, on an atom of a localised state that misses being stable by 0.18 eV, so that state might gain up to some tenths of an eV by relaxing.", "At a charge of +1 at least one starting structure didn't settle, or rearranged the whole cell, and is left out. At a charge of −1 or above, the vacancy's holes can bond the anions around it in many ways. So further starting structures brought those anions together, or moved one towards the empty site. The most promising new structures, if any, were also relaxed in r²SCAN, and count where it finds them clearly lower. A still lower one isn't ruled out.", "These further numbers aren't settled. By HSE06's own states, at +1, 0, −1, −2 and −3, (0/−1) lies 0.28 eV inside the valence band, and (+1/−3) lies 0.71 eV above the valence-band top."], "on_the_method": {"known_error": "This sort of defect wasn't checked systematically, but donors' levels deeper than 0.1 eV were 0.3 eV from measured ones on average, and anion vacancies' 0.5 eV."}}, "run_times": {"this_property": ["Our DFT code, r²SCAN single point (12 atoms, 75 k-points): 8 s on 4 vCPUs (Intel Xeon).", "Our DFT code, HSE06 single point with band energies (12 atoms, 75 k-points, bands at 5 k-points): 2.1 min on 16 vCPUs (Intel Xeon).", "Our DFT code, r²SCAN single point with band energies (12 atoms, 128 k-points, bands at 4 k-points): 11 s on 4 vCPUs (Intel Xeon).", "Our DFT code, r²SCAN DFPT Γ-point phonons, permittivity and Born charges with their ground state (12 atoms, 128 k-points, further k-points of its own for the field's response): 30 s on 16 vCPUs (AMD EPYC).", "Our DFT code, r²SCAN DFPT Γ-point phonons with their ground state (12 atoms, 432 k-points): 62 s on 16 vCPUs (AMD EPYC).", "pydefect, finite-size charge corrections, 38 runs: 1 to 5 s each on 4 vCPUs, summing to 90 s.", "Its runs, timed or not, include those on the perfect crystal, and the semilocal search for the defect's structures."]}}